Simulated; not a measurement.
{"formula": "Y4P3Se", "space_group": "I4/mmm", "property": "Bader charges", "method": {"name": "r²SCAN, with Bader's analysis of the density", "program": "our DFT code", "known_error": "In our tests on over 100 crystals, our DFT code's and VASP's mean charges of an element differed by 0.01 e in the median, and by about 0.3 e at most, in perchlorates, where our DFT code's match a calculation with all the electrons."}, "notes": ["A Bader charge is not an oxidation state: in a salt it's usually smaller, and in an alloy it also counts how the atoms share the space.", "Our own script averages the atoms' charges, and gives any maximum of the density on a bond between two like atoms of a non-metal or metalloid to those atoms.", "Electrons between the atoms, as in an electride, count as an atom's unless the density has a maximum there."], "structure": {"cell": {"a": 5.696, "c": 11.387}, "sites": [["Y", "4c", 0, 0.5, 0], ["Y", "4e", 0, 0, 0.2427], ["P", "2a", 0, 0, 0], ["P", "4d", 0, 0.5, 0.25], ["Se", "2b", 0, 0, 0.5]], "relaxed_in": "r²SCAN", "starting_structure": "a calculated one from the Alexandria database"}, "values": {"mean_charges_e": {"Y": 1.83, "P": -1.94, "Se": -1.5}, "mean_basin_volumes_Å3": {"Y": 15.2, "P": 31.2, "Se": 30.4}}, "ground_state": {"method": "r²SCAN", "program": "our DFT code", "energy_above_hull_meV_per_atom": 9, "magnetic_order": "none"}, "run_times": {"this_property": ["Our DFT code, r²SCAN single point with Bader charges (8 atoms, 432 k-points): 13 s on 4 vCPUs (AMD EPYC)."]}}